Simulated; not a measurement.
{"formula": "Mg5Si2O8F2", "space_group": "P2_1/c", "property": "Seebeck coefficient against doping and temperature", "of": {"carriers": "electrons"}, "method": {"name": "Boltzmann equation at a constant relaxation time, on r²SCAN's bands with spin–orbit coupling", "program": "The DFT code and BoltzTraP2 26.3.1", "known_error": "In our only tests with gaps over 1 eV in r²SCAN, on three oxides and TiCoSb, whose gaps reach 2.2 eV, it fell short of all 14 measured coefficients, typically by a third. Our checks add no k-points between the lines that a note describes, so a value can occasionally be off by several times what they show, above all where many bands cross near an edge, as in a supercell."}, "notes": ["Each mass is that of one parabolic band with as many electrons and the same conductivity or Seebeck coefficient.", "The values without an axis are for grains of all orientations side by side. In so low a symmetry the axes are the conductivity's principal ones, which are found anew at each doping and temperature.", "While one sign of carrier conducts, the coefficient depends on how the relaxation time changes with energy, and not on its length. The second set of values has scattering in proportion to the density of states, which in doped crystals missed measurements by more, nearly always falling short, and sometimes had the wrong sign.", "The highest power factor is sought among the dopings of 10¹⁷ to 10²¹ per cm³ that give the coefficient the carriers' own sign, and leave the Fermi level within 0.5 eV of the gap.", "Doping only moves the Fermi level in the static crystal's bands, which is crude at 10²¹ per cm³. Phonon drag and polarons are left out, and whether the crystal can be so doped or so heated isn't calculated.", "The remaining notes are on the crystal's structure and ground state.", "The gap in r²SCAN is typically 20 to 30% too narrow, by our tests."], "caution": "Some of these results are doubtful; see the notes after them.", "values": {"net_doping_per_cm3": [1e+18, 1e+19, 1e+20, 1e+21], "seebeck_coefficient_microvolt_per_K": {"300 K": [-389, -200, -61, null], "600 K": [-479, -284, -114, null], "900 K": [-532, -336, -154, null]}, "seebeck_coefficient_with_scattering_by_density_of_states_microvolt_per_K": {"300 K": [-345, -160, -39, null], "600 K": [-433, -239, -80, null], "900 K": [-484, -289, -114, null]}, "seebeck_coefficient_by_axis_microvolt_per_K": {"best conducting": {"300 K": [-389, -200, -62, null], "600 K": [-479, -284, -114, null], "900 K": [-532, -336, -154, null]}, "second": {"300 K": [-389, -200, -61, null], "600 K": [-479, -284, -114, null], "900 K": [-532, -336, -154, null]}, "third": {"300 K": [-389, -200, -61, null], "600 K": [-479, -284, -114, null], "900 K": [-532, -336, -154, null]}}, "conductivity_over_relaxation_time_1e18_per_ohm_m_s": {"300 K": [0.063, 0.62, 6.0, null], "600 K": [0.061, 0.61, 5.9, null], "900 K": [0.06, 0.6, 5.8, null]}, "conductivity_over_relaxation_time_by_axis_1e18_per_ohm_m_s": {"best conducting": {"300 K": [0.064, 0.63, 6.1, null], "600 K": [0.062, 0.62, 6.0, null], "900 K": [0.061, 0.61, 5.9, null]}, "second": {"300 K": [0.063, 0.63, 6.1, null], "600 K": [0.062, 0.62, 6.0, null], "900 K": [0.061, 0.61, 5.9, null]}, "third": {"300 K": [0.061, 0.6, 5.8, null], "600 K": [0.059, 0.59, 5.7, null], "900 K": [0.058, 0.58, 5.6, null]}}, "fermi_level_above_the_conduction_band_bottom_eV": {"300 K": [-0.05, 0.02, 0.17, null], "600 K": [-0.16, -0.03, 0.16, null], "900 K": [-0.29, -0.1, 0.13, null]}, "conductivity_mass_in_electron_masses": {"300 K": [0.45, 0.45, 0.47, null], "600 K": [0.46, 0.46, 0.48, null], "900 K": [0.47, 0.47, 0.48, null]}, "seebeck_mass_in_electron_masses": {"300 K": [0.44, 0.44, 0.45, null], "600 K": [0.45, 0.45, 0.45, null], "900 K": [0.45, 0.45, 0.46, null]}, "highest_power_factor_over_relaxation_time_1e10_W_per_m_K2_s": {"300 K": 2.8, "600 K": 7.7, "900 K": 14}, "doping_at_that_power_factor_per_cm3": {"300 K": 3e+19, "600 K": 7e+19, "900 K": 1e+20}, "seebeck_coefficient_at_that_power_factor_microvolt_per_K": {"300 K": -134, "600 K": -133, "900 K": -134}, "gap_of_these_bands_eV": 5.97}, "structure": {"cell": {"a": 7.784, "b": 4.726, "c": 10.232, "beta": 109.22}, "sites": [["Mg", "2a", 0, 0, 0], ["Mg", "4e", 0.1983, 0.0077, 0.3282], ["Mg", "4e", 0.4202, 0.0077, 0.1128], ["Si", "4e", 0.2041, 0.5768, 0.1443], ["O", "4e", 0.026, 0.725, 0.1678], ["O", "4e", 0.2066, 0.2353, 0.1453], ["O", "4e", 0.2079, 0.7218, 0.9991], ["O", "4e", 0.3762, 0.731, 0.2604], ["F", "4e", 0.3944, 0.2235, 0.9399]], "relaxed_in": "r²SCAN", "starting_structure": "a measured one from the Crystallography Open Database"}, "ground_state": {"method": "r²SCAN", "program": "dft", "energy_above_hull_meV_per_atom": 0, "magnetic_order": "none"}, "notes_on_the_results": {"notes": ["The bands have a gap of 5.97 eV, against a gap of 5.97 eV without spin–orbit coupling.", "Within 0.3 eV of their bottom, the conduction bands have minima at Γ (one valley).", "The sums count the calculated bands' states within 1.2 eV of the band edges, with BoltzTraP2's limit on the Fermi function's argument (fd._FD_XMAX) set to 60. For the second set, our script finds the mean squared velocity at each energy in bins of 0.005 meV, on up to eight randomly shifted k-meshes.", "BoltzTraP2 interpolated the bands from 850 k-points that symmetry leaves distinct, and misses further points near the edges by about 1 meV. The crystal's lattice planes lie up to 9.7 Å apart, so each k-point near a band edge was put on a line of 16 across the zone, at right angles to those planes. As a check, the sums were repeated with lines of half as many, and with a Fourier series that is smoother from one line to the next, each time with other random shifts. That changes the given tables of Seebeck coefficients and conductivities by 2% or less, with a coefficient's size taken as at least 86 μV/K and at most 500.", "A null Seebeck coefficient at one doping is where the Fermi level would lie over 0.5 eV beyond the gap, which wasn't calculated."]}, "run_times": {"this_property": ["r²SCAN+SOC single point with band energies, 3 runs (34 atoms, 32 k-points): from 43 s (bands at 46 k-points) to 78 s (bands at 122 k-points) on 16 vCPUs (AMD EPYC), summing to 2.8 min.", "r²SCAN+SOC single point with band energies, 4 runs (34 atoms, 32 k-points): from 2.0 min (bands at 169 k-points) to 6.8 min (bands at 170 k-points) on 16 vCPUs (Intel Xeon), summing to 18 min.", "BoltzTraP2, band interpolation and Boltzmann transport, 3 runs (34 atoms, 18 bands): from 31 s (431 irreducible k-points) to 37 s (850 irreducible k-points) on 4 vCPUs (AMD EPYC), summing to 1.7 min.", "BoltzTraP2, band interpolation and search for valleys (34 atoms, 18 bands, 179 irreducible k-points): 2 s on 4 vCPUs (AMD EPYC).", "Together these used 5.6 vCPU-hours."]}}